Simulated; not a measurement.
{"formula": "Sr3Pd4In2", "space_group": "C2/m", "property": "electric field gradients and quadrupole couplings", "method": {"name": "r²SCAN", "program": "our DFT code", "known_error": "In our tests on 74 crystals, 83 quadrupole couplings of various elements lay typically 10% from the measured ones, and within 25% four times in five, though small ones can be far off."}, "notes": ["The gradients are for atoms at rest. Vzz is the tensor's principal value of largest size. A coupling is the size of eQVzz/h, for the isotope's tabulated quadrupole moment Q (Stone, IAEA, INDC(NDS)-0833, 2021). A site's number counts its element's sites in the structure's order.", "Spin–orbit coupling is left out, which can move the gradients at and beside In. In our tests it moved some heavy elements' by next to nothing, and Bi's in Bi₂Se₃ by over half."], "caution": "Some of these results are doubtful; see the notes after them.", "structure": {"cell": {"a": 11.066, "b": 4.574, "c": 9.047, "beta": 98.92}, "sites": [["Sr", "2a", 0, 0, 0], ["Sr", "4i", 0.3758, 0, 0.6163], ["Pd", "4i", 0.087, 0, 0.6355], ["Pd", "4i", 0.267, 0, 0.9137], ["In", "4i", 0.3197, 0, 0.2193]], "relaxed_in": "r²SCAN", "starting_structure": "a calculated one from the Alexandria database"}, "values": {"sites": {"Sr1": {"Vzz_1e21_V_per_m2": -7.81, "asymmetry": 0.33, "isotope": "87Sr", "quadrupole_coupling_size_MHz": 57.6, "highest_NQR_line_MHz": 9.51}, "Sr2": {"Vzz_1e21_V_per_m2": -4.6, "asymmetry": 0.61, "isotope": "87Sr", "quadrupole_coupling_size_MHz": 33.9, "highest_NQR_line_MHz": 5.47}, "Pd1": {"Vzz_1e21_V_per_m2": 9.56, "asymmetry": 0.87, "isotope": "105Pd", "quadrupole_coupling_size_MHz": 153, "highest_NQR_line_MHz": 41.2}, "Pd2": {"Vzz_1e21_V_per_m2": 8.06, "asymmetry": 0.04, "isotope": "105Pd", "quadrupole_coupling_size_MHz": 129, "highest_NQR_line_MHz": 38.6}, "In": {"Vzz_1e21_V_per_m2": 16.0, "asymmetry": 0.14, "Vzz_axis": "at 82° to its shortest bond (to Pd)", "isotope": "115In", "quadrupole_coupling_size_MHz": 299, "highest_NQR_line_MHz": 49.8}}}, "ground_state": {"method": "r²SCAN", "program": "our DFT code", "energy_above_hull_meV_per_atom": 11, "magnetic_order": "none"}, "notes_on_the_results": {"notes": ["By Löwdin's projections, In's p orbital along the axis of Vzz holds 0.71 electrons, and the two across it 0.77 each on average. These counts move charge from anions to cations, so they compare only between sites with like neighbours, and to about 0.03 electron. In our tests an imbalance of under 0.2 electron followed the gradient poorly.", "The gradient at Pd1 and Pd2 is what is left of large parts that cancel. In our repeats of gradients over 0.3 × 10²¹ V/m² that passed our other checks, our DFT code's and VASP's sizes differed by over a quarter at 3 of 36 sites of Pd and 12 of 55 of Pt.", "At Sr1, Sr2, Pd1 and Pd2, a coarser mesh of k-points may change the gradient by up to a quarter, or by 0.04 × 10²¹ V/m² where it is small.", "Where the asymmetry is near 1, Vzz's sign and axis say little."]}, "run_times": {"this_property": ["Our DFT code, r²SCAN single point with electric field gradients, 2 runs (9 atoms): 22 s (960 k-points) and 44 s (1,920 k-points) on 16 vCPUs (AMD EPYC).", "Our DFT code, r²SCAN single point (9 atoms, 432 k-points): 15 s on 16 vCPUs (AMD EPYC).", "Together these used 22 vCPU-minutes."]}}